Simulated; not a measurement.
{"molecule": "SnMe(OH)", "what": "The cross section and rate for the ionisation of hydroxo(methyl)tin by electrons, with its polarisability, in the gas", "formula": "CH4OSn", "ligands": {"Me": "methyl", "OH": "hydroxo"}, "about": "Each species is calculated as one molecule in vacuum, in its lowest form found. Molecules are chosen to fill series, and some have never been made.", "series": ["The ions of MMe(OH), in the gas", "The ions of Sn(OH)X, in the gas", "The ions of SnMeX, in the gas", "The ions of SnMeₙ(OH), in the gas", "The ions of SnMe₂₋ₙ(OH)ₙ, in the gas", "The ions of SnMe(OH)ₙ, in the gas"], "method": {"structure": "The lowest form found of the neutral, a singlet, from starts that the learned potential OrbMol-v2 proposed. It was relaxed in ωB97X-D3(BJ), in PySCF.", "cross_section": "The binary-encounter-Bethe (BEB) model of Kim and Rudd (Phys. Rev. A 50, 3954), a formula with no fitted constant, on the binding and kinetic energies of Hartree–Fock orbitals from PySCF 2.15.1. Those are in def2-TZVP. The level with the largest share (94%) of the orbital that ωB97X-D3(BJ)'s ion lacks is moved to ωB97M-V's vertical ionisation energy, as is any that lies above that, and the others keep Hartree–Fock's energies, which are often too deep. The rates depend strongly on those levels, so they're rougher than the peak. It's the total over all the ions that a collision gives, but leaves out excitation followed by autoionisation. Orbitals of like energies are listed together. Atoms beyond Ne have that basis uncontracted, and SBKJC core potentials, after Huo and Kim (Chem. Phys. Lett. 319, 576). Ionisation from those cores is left out.", "on_G₀W₀'s_levels": "The same sum, on ωB97X-D3(BJ)'s orbitals in that basis, with their binding energies from PySCF's G₀W₀ (density-fitted, by analytic continuation), and with no level moved. Each estimates a band of the photoelectron spectrum, without spin–orbit coupling, though beyond about 20 eV a real band often breaks up into satellites. Levels that DFT puts deeper than 40 eV only keep DFT's energies, and are marked so. A level's make-up is Löwdin's, in the free atoms' orbitals.", "dipole_and_polarisability": "ωB97M-V without its VV10 term, in PySCF, with all electrons in x2c-TZVPPall and diffuse functions. The polarisability is the electronic part alone, from the dipole in small static fields."}, "checks_against_measurements": ["On 13 measured peak cross sections of main-group molecules (etchants, CO2 and halides of Si, Ga, Ge and Sn), BEB on Hartree–Fock's levels is off by a mean of 1.54 Å² (20.6%), and it misses the limits that were set beforehand (20% in values, 50% in their differences, and 85% of those with the right sign). Its mean signed error is -9.8%, and its largest is 3.71 Å². Its differences between related molecules are 38% off, and 10 of the 11 that are clearly not zero have the right sign. On those 13, BEB on G₀W₀'s levels is off by 22.7%, and misses the limits too. On 7 more (alcohols, oxides of nitrogen and C2H2), which are too few to judge, the two are off by 12.5% and 20.6%, or 16.1% and 19.5% with a rough value for SiMe4.", "The rates, and the cross sections away from the peak, aren't checked.", "On 240 measured photoelectron bands up to 20 eV, of 50 small closed-shell molecules with no metal (matched in order), G₀W₀ is off by a mean of 0.24 eV (1.6%) and at most 1.0 eV, which passes the limit of 3% that was set beforehand. On 58 measured first bands of closed shells, many with heavy atoms, G₀W₀ is off by a mean of 0.15 eV (1.3%) and at most 0.5 eV, which passes the limit of 3% that was set beforehand. Radicals' aren't checked.", "On 16 measured polarisabilities (of hydrides, halides, three metallocenes and OsO4), ωB97M-V is off by a mean of 0.31 Å³ (3.6%), which passes the limit of 6% that was set beforehand, as do its trends. It had no case like this one, so this counts as unchecked."], "vertical_ionisation_energy_eV": {"ωB97M-V": 8.49, "PBE0-D3(BJ)": 8.38, "r²SCAN-D4": 8.31, "B2GP-PLYP-D3(BJ)": 8.47, "CCSD(T)": 8.56}, "Hartree–Fock_orbitals_[binding_eV,kinetic_eV,electrons]": [[8.5, 19.6, 2, "moved to the ionisation energy"], [12.3, 36.5, 2], [12.7, 55.3, 2], [14.6, 34.1, 2], [14.7, 25.2, 2], [15.0, 33.0, 2], [17.8, 40.9, 2], [25.0, 31.8, 2], [34.6, 71.6, 2], [304.7, 435.9, 2], [558.4, 794.5, 2]], "BEB_cross_section_Å²": {"10 eV": 0.399, "12 eV": 0.904, "15 eV": 1.87, "20 eV": 3.95, "30 eV": 6.64, "50 eV": 8.61, "70 eV": 8.91, "100 eV": 8.52, "200 eV": 6.62, "500 eV": 3.83, "1000 eV": 2.31}, "its_peak": {"eV": 68, "Å²": 8.91}, "BEB_rate_coefficient_for_Maxwellian_electrons_m³_per_s": {"kT = 2 eV": {"value": 4.7e-16, "with_the_methods'_highest_and_lowest_ionisation_energies": [4.5e-16, 5.2e-16]}, "kT = 3 eV": {"value": 2.9e-15, "with_the_methods'_highest_and_lowest_ionisation_energies": [2.8e-15, 3.1e-15]}, "kT = 5 eV": {"value": 1.6e-14, "with_the_methods'_highest_and_lowest_ionisation_energies": [1.5e-14, 1.6e-14]}, "kT = 10 eV": {"value": 7e-14, "with_the_methods'_highest_and_lowest_ionisation_energies": [6.9e-14, 7.2e-14]}}, "on_G₀W₀'s_levels": {"G₀W₀_levels_[binding_eV,kinetic_eV,electrons,make-up]": [[8.6, 23.2, 2, "33% Sn 5p, 25% C 2p"], [11.2, 55.3, 2, "92% O 2p"], [11.4, 42.7, 2, "54% O 2p, 26% C 2p"], [13.6, 36.5, 2, "33% C 2p, 25% O 2p"], [13.9, 25.4, 2, "58% C 2p, 37% H 1s"], [14.0, 29.0, 2, "35% C 2p"], [16.4, 37.6, 2, "53% O 2p, 23% Sn 5s"], [22.0, 32.4, 2, "51% C 2s, 39% H 1s"], [29.6, 71.9, 2, "74% O 2s"], [278.7, 435.5, 2, "99% C 1s", "DFT's"], [522.1, 793.9, 2, "100% O 1s", "DFT's"]], "BEB_cross_section_Å²": {"10 eV": 0.338, "12 eV": 0.902, "15 eV": 2.15, "20 eV": 4.44, "30 eV": 7.36, "50 eV": 9.48, "70 eV": 9.77, "100 eV": 9.33, "200 eV": 7.22, "500 eV": 4.17, "1000 eV": 2.51}, "its_peak": {"eV": 67, "Å²": 9.78}, "BEB_rate_coefficient_for_Maxwellian_electrons_m³_per_s": {"kT = 2 eV": 4.7e-16, "kT = 3 eV": 3.1e-15, "kT = 5 eV": 1.7e-14, "kT = 10 eV": 7.7e-14}, "agreement": "Its first level, at 8.56 eV, is 1% above ωB97M-V's vertical ionisation energy without its spin–orbit shift. Its peak is 10% above that on Hartree–Fock's levels, and its rate at kT = 3 eV is 6% above theirs."}, "in_ωB97M-V": {"dipole_moment_D": 1.57, "mean_polarisability_Å³": 9.43}, "atoms_in_ωB97X-D3(BJ)_Å": "Sn 0.000 0.000 0.000; C 1.566 1.350 -0.632; H 2.114 1.693 0.250; H 2.271 0.800 -1.261; H 1.192 2.215 -1.184; O 1.325 -1.188 0.885; H 0.939 -1.960 1.307", "run_times": ["ωB97X-D3(BJ) relaxations of a neutral species, with its vibrations, and its single points in four functionals and with spin–orbit coupling, and its ions at that structure, its Hartree–Fock orbitals and its dipole in small fields, in PySCF (7 atoms): 372 s on 4 vCPUs (AMD EPYC).", "ωB97X-D3(BJ) single points of a neutral and its cation, with the neutral's Hartree–Fock orbitals and G0W0 levels, in PySCF (7 atoms): 19 s on 4 vCPUs (Intel Xeon)."]}